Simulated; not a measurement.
{"formula": "Nb0.75Ta0.25S2", "space_group": "P6_3/mmc", "property": "random alloy", "of": {"alloy": "Nb1-xTaxS2", "x": 0.25}, "method": {"name": "r²SCAN+rVV10 on a special quasirandom cell of 48 atoms, at 0 K and without the entropy of mixing; the gap is HSE06's without spin–orbit coupling, from that cell's highest filled level to its lowest empty one", "program": "The DFT code, and icet 4.0 for the arrangement", "known_error": "We have no test on such magnets, and in our tests on 44 magnetic insulators of 3d metals HSE06 missed the measured gap by 0.7 eV on average."}, "notes": ["The gap is that of one small arrangement, whose outermost levels may lie on a few atoms, so it can differ in a larger cell.", "Without a U, r²SCAN's gap in a compound with moments on an open d shell can be several times too narrow, or missing.", "HSE06 can hold up the moments of an open d shell, and open a false gap in a compound that is really a metal, or make a real gap far too wide.", "r²SCAN+rVV10 can choose the wrong magnetic order for an end member, or give one to a crystal that really has none.", "Spin–orbit coupling is left out, though it is strong on Ta, and can change or remove the moments, and with them the order and any gap.", "The cell holds only 4 Ta atoms, so it is a rough stand-in for a random alloy.", "The distances are means over each shared site's 6 nearest atoms.", "The formation energy is relative to bcc Nb, bcc Ta and orthorhombic S₈."], "values": {"band_gap_eV": 0.5, "mixing_energy_meV_per_atom": -2.4, "interaction_parameter_eV_per_shared_site": -0.038, "formation_energy_eV_per_atom": -1.224, "net_spin_moment_μB_per_atom": 0.0, "mean_sizes_of_spin_moments_in_atomic_spheres_μB": {"Nb": 0.28, "Ta": 0.19}, "density_g_per_cm3": 5.07, "volume_Å3_per_atom": 19.54, "volume_above_vegards_law_percent": 0.0, "mean_nearest_neighbour_distances_Å": {"Nb–S": 2.48, "Ta–S": 2.47}}, "structure": {"cell": {"a": 3.337, "c": 12.159}, "sites": [[{"Nb": 0.75, "Ta": 0.25}, "2b", 0, 0, 0.25], ["S", "4f", "1/3", "2/3", 0.1218]], "relaxed_in": "r²SCAN+rVV10", "starting_structure": "one between the relaxed NbS2 and TaS2, both begun in the structure of NbS2, which is a calculated one from the Materials Project"}, "ground_state": {"method": "r²SCAN+rVV10", "program": "dft", "energy_above_hull_meV_per_atom": 0}, "notes_on_the_results": {"notes": ["By a learned potential, NbS2 would distort in this structure and gain 2 meV per atom. Its energy and volume leave that out, while the alloy's cell was free to distort, so the mixing energy may be too low, and the departure from Vegard's law may be the distortion's.", "By a learned potential, TaS2 would distort in this structure and gain 5 meV per atom. Its energy and volume leave that out, while the alloy's cell was free to distort, so the mixing energy may be too low, and the departure from Vegard's law may be the distortion's.", "The cell's spins were started in the antiferromagnetic order that was found for NbS2. Another cell, which was started in TaS2's order, gave a mixing energy of −0.2 meV per atom, at x = 0.25. No other start was tried, so a lower state may exist, and a real alloy's spins may be disordered. The mixing energy is taken from each end member's own lowest state, which for TaS2 is ferromagnetic.", "NbS2 has no spin on some or all of the sites of Ta, whose spins were started in both directions, which needn't be their own order.", "The structure is the supercell's average, in NbS2's symmetry, and the atoms lie up to 0.02 Å from its sites. A learned potential took the relaxation's first steps, and DFT finished it.", "Another structure of this formula, one from Alexandria in space group R-3m, lies 46 meV per atom above the crystal."]}, "run_times": {"this_property": ["r²SCAN+rVV10 single point, 4 runs (6 atoms): from 3 s (576 k-points, light settings) to 7 s (576 k-points, spin-polarised, light settings) on 4 vCPUs (AMD EPYC), summing to 19 s.", "r²SCAN+rVV10 single point, 8 runs (spin-polarised, light settings): from 4 s (12 atoms, 288 k-points) to 16 s (24 atoms, 144 k-points) on 16 vCPUs (AMD EPYC), summing to 69 s.", "r²SCAN+rVV10 relaxation, 5 runs (spin-polarised): from 6 s (6 atoms, 363 k-points, 7 steps) to 32 s (24 atoms, 256 k-points, 4 steps) on 16 vCPUs (AMD EPYC), summing to 69 s.", "r²SCAN+rVV10 single point with band energies, 3 runs (24 atoms, 256 k-points, spin-polarised): from 16 s (bands at 14 k-points) to 26 s (bands at 62 k-points) on 16 vCPUs (AMD EPYC), summing to 60 s.", "The learned potential PET-MAD, first guess at the structure, which DFT may not use (6 atoms): 10 s on 4 vCPUs (AMD EPYC).", "r²SCAN+rVV10 single point, 4 runs (6 atoms): from 6 s (576 k-points, light settings) to 18 s (576 k-points, spin-polarised, light settings) on 4 vCPUs (AMD EPYC), summing to 42 s.", "r²SCAN+rVV10 single point, 7 runs (spin-polarised): from 7 s (12 atoms, 288 k-points, light settings) to 10 min (60 atoms, 96 k-points) on 16 vCPUs, summing to 16 min.", "r²SCAN+rVV10 relaxation, 6 runs (spin-polarised): from 8 s (6 atoms, 363 k-points, 7 steps) to 15 min (48 atoms, 54 k-points, 7 steps) on 16 vCPUs, summing to 23 min.", "r²SCAN+rVV10 single point with band energies, 5 runs (spin-polarised): from 9 s (6 atoms, 900 k-points, bands at 28 k-points) to 6.4 min (48 atoms, 120 k-points, bands at 69 k-points) on 16 vCPUs (AMD EPYC), summing to 17 min.", "The learned potential PET-OMat, relaxations of the shaken end members, with the choice of their supercell, 2 runs: 67 s (60 atoms) and 3.7 min (48 atoms) on 4 vCPUs (AMD EPYC).", "icet and the learned potential PET-OMat, search for a special quasirandom structure, and its relaxation to start DFT from, 2 runs: 76 s (60 atoms) and 1.8 min (48 atoms) on 4 vCPUs (AMD EPYC).", "r²SCAN+rVV10 relaxation, unconverged (60 atoms, 45 k-points, spin-polarised, 6 steps): 13 min on 16 vCPUs (AMD EPYC).", "HSE06 single point with band energies, 3 runs (48 atoms, 6 k-points, spin-polarised): from 2.4 min (bands at 3 k-points) to 5.5 min (bands at 14 k-points) on 32 vCPUs (AMD EPYC), summing to 13 min.", "PBEsol+U single point (48 atoms, 4 k-points, spin-polarised): 36 s on 4 vCPUs (AMD EPYC).", "HSE06 single point (48 atoms, 6 k-points, spin-polarised): 84 s on 32 vCPUs (AMD EPYC).", "Together these used 27 vCPU-hours.", "Its runs, timed or not, include those on its pure end members."]}}